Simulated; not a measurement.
{"subject": "A step of wet etching: the Si–N bond of Si(NH₂)₃–NH₂, attacked in water by NH₂O⁻, with 3 further water molecules", "context": "The cluster is a free molecule that stands for one site of silicon nitride, with no lattice to hold it. The etchant is met in alkalis with hydroxylamine. Clusters and etchants are crossed systematically, so this needn't be a workable etch, and one step's rate isn't a film's etch rate.", "cluster_smiles": "N[Si:1](N)(N)[NH2:2]", "etchant_smiles": "[O-:3]N", "numbered_atoms": "1 is the centre, 2 leaves it, and 3 or an atom like it attacks. Protons on N, O, S and halogens are free to move, so the names are of the starting forms.", "total_charge": -1, "method": {"search": "A learned potential (OrbMol-v2), with a correction for the solvent that we fitted to DFT, searched at random for the complexes, intermediates and saddles, with protons passing directly or by way of the other molecules. It kept only paths on which the named etchant breaks the named bond, though a water may bind the centre too, and which leave the cluster's other bonds whole. So an attack by another of the molecules, on another bond or on a capping group may be faster. Most of that search ran on a quicker network that we taught to copy the potential, which then refined the lowest. All structures are closed shells, so no path by way of radicals, or of the solid's own electrons and holes, was searched.", "structures_and_vibrations": "B3LYP-D4 in PySCF, in a C-PCM continuum of water with SMD's radii (but at least 2 Å for metals), then converged the lowest candidates, followed each saddle downhill to both its ends by relaxations in short steps, and gave the vibrations, by differences of its forces. Its basis is def2-SVP on H to F, and def2-TZVP on heavier atoms without the main groups' f functions, with diffuse functions on N, chalcogens and halogens. Every structure, vibration and energy here is from DFT or beyond. ", "energies": "Final energies are single points by PySCF, in the def2-TZVPD basis with density fitting, in SMD's continuum of water at 25 °C, with SMD18's radii for Br and I and at least 2 Å for each metal. Elements past Kr have def2's scalar-relativistic core potentials, and there is no other relativity, no spin–orbit coupling and no counterpoise correction. The second continuum is C-PCM, with 1.2 times the van der Waals radii (1.32 Å for H, and at least 2.4 Å for metals) and no surface tensions. The values in a vacuum are on the same structures. There most ions with two or more negative charges don't bind their last electrons, which only the basis holds in. CCSD(T) is a composite estimate of its basis limit in a vacuum, with ωB97M-V's solvation energy added: Hartree–Fock in quadruple zeta, MP2's correlation extrapolated from triple and quadruple zeta (both by PySCF), and Psi4's DLPNO-CCSD(T) less its local MP2 in triple zeta, with its normal cut-offs, but for a tight one on pairs and looser ones on triples. The bases are jun-cc-pV(n+d)Z for H, B to F and Al to Cl, cc-pwCVnZ for the d block, and aug-cc-pwCVnZ less its highest diffuse shell for the heavier p block, with core potentials from Cu on. The d block's outer cores and the heavier p block's d shells are correlated, and other cores are frozen. On 14 small reactions of ours, the local approximation was 0.014 eV (0.6% of their mean size) from canonical CCSD(T) on average, and at most 0.04 eV (3%), and bound every complex a little too weakly.", "charges_and_bond_orders": "Charges, Wiberg's bond orders (both in intrinsic atomic orbitals) and frontier levels are ωB97M-V's in SMD. Atoms are numbered by their lines in that point's own structure, and angles are in degrees.", "free_energies": "A free energy adds to each method's energy the zero-point and thermal terms of a rigid rotor and harmonic oscillator, with Grimme's free-rotor entropy for soft modes, at 1 mol/L. Each state is the lowest arrangement that was found for it, with no symmetry number or entropy of conformers, so values are for one bond. Changes of conformer and of hydrogen bonds, the moves of protons away from an intermediate's centre or within the reactants' and products' complexes, and a metal's uptake of water are all taken to be fast.", "barriers_and_rates": "The barrier is the largest rise in free energy along the path, from the separate reactants, their complex, or any intermediate that is reached before that rise's top. B3LYP-D4, with estimated thermal terms, judges which minima off the path are so reached. But where such a minimum seemed deep enough to raise the barrier, and its way in lay within about 30 kJ/mol of that top, ωB97M-V at 25 °C settles it for all methods. Every method's barrier is along the path that is lowest by ωB97M-V, which needn't be its own lowest. Rates are Eyring's, with no tunnelling or recrossing. The continuum is that of pure water at 25 °C at every temperature, which is a rough stand-in for a hot or concentrated bath, and its own entropy is counted in the energy. Bringing molecules together costs a gas's entropy here, so a barrier from the separate reactants probably grows too fast with temperature, by roughly 15 kJ/mol in 100 K, and these rates give no reliable activation energy."}, "known_errors": "These calculations missed their check against measurements, in every method. On 31 measured rates of molecules in water, ωB97M-V's barriers are 13 kJ/mol (17%) off on average, which is over a hundredfold in rate. It orders 49 of 53 clearly different pairs of molecules' rates rightly, but its differences are about as far off as the measured ones are large. Against 19 etch rates of Si, Ge and their compounds, each taken as one site's barrier, it's 27 kJ/mol (30%) off, and orders only 16 of 21 clear pairs rightly, so it doesn't predict selectivities. Its 22 activation energies are 30 kJ/mol (51%) too low on average. No molecule tested an oxidation, fluoride's attack on Si, or any bond of Si or Ge but Si–O, and nothing tested HfO₂, ZrO₂, a low-k film or any III–V compound but AlN. For Si–N bonds, ωB97M-V's barriers are 38 kJ/mol (40%) too low on average against six etch rates of silicon nitride, and they wrongly make it faster than silica in dilute HF. In our own tests, three new searches in place of the one, with an earlier and less thorough way of following them up, moved 102 barriers by 4 kJ/mol (6%) on average, 13 of them by over 10, and by at most 26. Converging and vibrating the structures again in a triple-zeta basis on every atom moved 21 smaller cases' barriers by 1.2 kJ/mol (1.4%) on average, and by at most 4. The forces leave out the grid's response. Adding it, on a finer grid, moved 34 structures' free energies by 0.3 kJ/mol on average (0.4% of a typical barrier), and by at most 3.", "separate_reactants": {"about": "The zero of every level is the cluster alone at 1 mol/L, and the etchant together with its waters at 1 mol/L, each in the continuum. The etchant's waters are arranged as in a further search, for forms with fewer hydrogen bonds, whose softer vibrations lower the free energy. ", "cluster": {"centre": "Si2", "centre's_charge": 1.73, "centre's_neighbours": [{"atoms": "Si2–N5", "group": "NH₂, which leaves", "length_ang": 1.724, "bond_order": 0.8, "charge": -1.06, "hydrogen_bonds_accepted": 0}, {"atoms": "Si2–N1", "group": "NH₂", "length_ang": 1.724, "bond_order": 0.8, "charge": -1.06, "hydrogen_bonds_accepted": 0, "angle_from_the_leaving_atom": 103}, {"atoms": "Si2–N3", "group": "NH₂", "length_ang": 1.724, "bond_order": 0.8, "charge": -1.06, "hydrogen_bonds_accepted": 0, "angle_from_the_leaving_atom": 103}, {"atoms": "Si2–N4", "group": "NH₂", "length_ang": 1.724, "bond_order": 0.8, "charge": -1.06, "hydrogen_bonds_accepted": 0, "angle_from_the_leaving_atom": 123}], "highest_filled_eV": -9.204, "lowest_empty_eV": 0.841}, "etchant_with_its_waters": {"molecules": "H₂NO⁻ + 3 H₂O", "highest_filled_eV": -8.154, "imaginary_modes_counted_as_real_per_cm": ["20i"]}}, "mechanism": "associative: the centre takes a new group, and the bond breaks afterwards", "lowest_path_found": [{"point": "the reactants' complex", "molecules": "SiH₈N₄ + H₂NO⁻ + 3 H₂O", "free_energy_at_25_C_kJ_per_mol": {"ωB97M-V": 30.0, "PBE0-D3(BJ)": 23.0, "r²SCAN-D4": 23.0, "LC-ωPBE-D3(BJ)": 30.4, "CCSD(T)": 32.3, "ωB97M-V in C-PCM": 39.3}, "energy_without_thermal_terms_by_ωB97M-V_kJ_per_mol": -40.0, "centre": "Si2", "centre's_charge": 1.74, "centre's_neighbours": [{"atoms": "Si2–N5", "group": "NH₂, which leaves", "length_ang": 1.711, "bond_order": 0.83, "charge": -1.06, "hydrogen_bonds_accepted": 0}, {"atoms": "Si2–N1", "group": "NH₂", "length_ang": 1.72, "bond_order": 0.82, "charge": -1.05, "hydrogen_bonds_accepted": 0, "angle_from_the_leaving_atom": 105}, {"atoms": "Si2–N3", "group": "NH₂", "length_ang": 1.738, "bond_order": 0.75, "charge": -1.03, "hydrogen_bonds_accepted": 1, "angle_from_the_leaving_atom": 119}, {"atoms": "Si2–N4", "group": "NH₂", "length_ang": 1.738, "bond_order": 0.75, "charge": -1.03, "hydrogen_bonds_accepted": 1, "angle_from_the_leaving_atom": 104}]}, {"point": "saddle 1", "what": "Between the two ends of its descents, Si2–O6 forms.", "unstable_mode_per_cm": "68i", "that_mode_mostly_changes": ["Si2–O6"], "free_energy_at_25_C_kJ_per_mol": {"ωB97M-V": 59.8, "PBE0-D3(BJ)": 62.8, "r²SCAN-D4": 56.8, "LC-ωPBE-D3(BJ)": 66.6, "CCSD(T)": 64.6, "ωB97M-V in C-PCM": 64.7}, "energy_without_thermal_terms_by_ωB97M-V_kJ_per_mol": -12.9, "centre": "Si2", "centre's_charge": 1.71, "centre's_neighbours": [{"atoms": "Si2–N5", "group": "NH₂, which leaves", "length_ang": 1.729, "bond_order": 0.8, "charge": -1.04, "hydrogen_bonds_accepted": 0}, {"atoms": "Si2–N1", "group": "NH₂", "length_ang": 1.75, "bond_order": 0.75, "charge": -1.02, "hydrogen_bonds_accepted": 1, "angle_from_the_leaving_atom": 119}, {"atoms": "Si2–N3", "group": "NH₂", "length_ang": 1.756, "bond_order": 0.73, "charge": -1.02, "hydrogen_bonds_accepted": 1, "angle_from_the_leaving_atom": 118}, {"atoms": "Si2–N4", "group": "NH₂", "length_ang": 1.752, "bond_order": 0.76, "charge": -1.06, "hydrogen_bonds_accepted": 0, "angle_from_the_leaving_atom": 101}, {"atoms": "Si2–O6", "group": "O(N)", "length_ang": 2.551, "bond_order": 0.14, "charge": -0.65, "hydrogen_bonds_accepted": 2, "angle_from_the_leaving_atom": 79}]}, {"point": "intermediate 1", "what": "an adduct", "molecules": "SiH₁₀N₅O⁻ + 3 H₂O", "free_energy_at_25_C_kJ_per_mol": {"ωB97M-V": 47.5, "PBE0-D3(BJ)": 45.4, "r²SCAN-D4": 40.7, "LC-ωPBE-D3(BJ)": 52.2, "CCSD(T)": 46.4, "ωB97M-V in C-PCM": 49.7}, "energy_without_thermal_terms_by_ωB97M-V_kJ_per_mol": -37.7, "centre": "Si2", "centre's_charge": 1.69, "centre's_neighbours": [{"atoms": "Si2–N5", "group": "NH₂, which leaves", "length_ang": 1.788, "bond_order": 0.68, "charge": -1.0, "hydrogen_bonds_accepted": 1}, {"atoms": "Si2–N1", "group": "NH₂", "length_ang": 1.78, "bond_order": 0.69, "charge": -1.0, "hydrogen_bonds_accepted": 1, "angle_from_the_leaving_atom": 119}, {"atoms": "Si2–N3", "group": "NH₂", "length_ang": 1.756, "bond_order": 0.77, "charge": -1.05, "hydrogen_bonds_accepted": 0, "angle_from_the_leaving_atom": 121}, {"atoms": "Si2–N4", "group": "NH₂", "length_ang": 1.876, "bond_order": 0.57, "charge": -0.98, "hydrogen_bonds_accepted": 1, "angle_from_the_leaving_atom": 90}, {"atoms": "Si2–O6", "group": "O(N)", "length_ang": 1.843, "bond_order": 0.48, "charge": -0.71, "hydrogen_bonds_accepted": 0, "angle_from_the_leaving_atom": 85}]}, {"point": "saddle 2", "what": "Between the two ends of its descents, H24 moves from O9 to N5.", "unstable_mode_per_cm": "994i", "that_mode_mostly_changes": ["N5–H24", "O9–H24"], "free_energy_at_25_C_kJ_per_mol": {"ωB97M-V": 47.5, "PBE0-D3(BJ)": 42.8, "r²SCAN-D4": 36.9, "LC-ωPBE-D3(BJ)": 48.1, "CCSD(T)": 48.7, "ωB97M-V in C-PCM": 54.1}, "energy_without_thermal_terms_by_ωB97M-V_kJ_per_mol": -30.8, "centre": "Si2", "centre's_charge": 1.7, "centre's_neighbours": [{"atoms": "Si2–N5", "group": "NH₂, which leaves", "length_ang": 1.918, "bond_order": 0.51, "charge": -0.9, "hydrogen_bonds_accepted": 1}, {"atoms": "Si2–N1", "group": "NH₂", "length_ang": 1.773, "bond_order": 0.72, "charge": -1.01, "hydrogen_bonds_accepted": 1, "angle_from_the_leaving_atom": 88}, {"atoms": "Si2–N3", "group": "NH₂", "length_ang": 1.775, "bond_order": 0.72, "charge": -1.01, "hydrogen_bonds_accepted": 1, "angle_from_the_leaving_atom": 92}, {"atoms": "Si2–N4", "group": "NH₂", "length_ang": 1.771, "bond_order": 0.72, "charge": -1.0, "hydrogen_bonds_accepted": 1, "angle_from_the_leaving_atom": 90}, {"atoms": "Si2–O6", "group": "O(N)", "length_ang": 1.812, "bond_order": 0.51, "charge": -0.71, "hydrogen_bonds_accepted": 0, "angle_from_the_leaving_atom": 174}], "other_changing_bonds": [{"atoms": "N5–H24", "length_ang": 1.334, "bond_order": 0.42}, {"atoms": "O9–H24", "length_ang": 1.193, "bond_order": 0.46}]}, {"point": "intermediate 2", "what": "an adduct", "molecules": "SiH₁₁N₅O + OH⁻ + 2 H₂O", "free_energy_at_25_C_kJ_per_mol": {"ωB97M-V": 25.4, "PBE0-D3(BJ)": 27.9, "r²SCAN-D4": 22.4, "LC-ωPBE-D3(BJ)": 28.1, "CCSD(T)": 26.7, "ωB97M-V in C-PCM": 33.6}, "energy_without_thermal_terms_by_ωB97M-V_kJ_per_mol": -52.0, "centre": "Si2", "centre's_charge": 1.71, "centre's_neighbours": [{"atoms": "Si2–N5", "group": "NH₃, which leaves", "length_ang": 2.043, "bond_order": 0.39, "charge": -0.78, "hydrogen_bonds_accepted": 0}, {"atoms": "Si2–N1", "group": "NH₂", "length_ang": 1.743, "bond_order": 0.77, "charge": -1.05, "hydrogen_bonds_accepted": 0, "angle_from_the_leaving_atom": 87}, {"atoms": "Si2–N3", "group": "NH₂", "length_ang": 1.77, "bond_order": 0.7, "charge": -1.01, "hydrogen_bonds_accepted": 1, "angle_from_the_leaving_atom": 87}, {"atoms": "Si2–N4", "group": "NH₂", "length_ang": 1.748, "bond_order": 0.77, "charge": -1.05, "hydrogen_bonds_accepted": 0, "angle_from_the_leaving_atom": 88}, {"atoms": "Si2–O6", "group": "O(N)", "length_ang": 1.776, "bond_order": 0.54, "charge": -0.7, "hydrogen_bonds_accepted": 0, "angle_from_the_leaving_atom": 175}]}, {"point": "saddle 3", "what": "Between the two ends of its descents, Si2–N5 breaks.", "unstable_mode_per_cm": "104i", "that_mode_mostly_changes": ["Si2–N5"], "free_energy_at_25_C_kJ_per_mol": {"ωB97M-V": 35.5, "PBE0-D3(BJ)": 42.8, "r²SCAN-D4": 37.0, "LC-ωPBE-D3(BJ)": 44.9, "CCSD(T)": 41.5, "ωB97M-V in C-PCM": 40.2}, "energy_without_thermal_terms_by_ωB97M-V_kJ_per_mol": -28.8, "centre": "Si2", "centre's_charge": 1.77, "centre's_neighbours": [{"atoms": "Si2–N5", "group": "NH₃, which leaves", "length_ang": 2.768, "bond_order": 0.12, "charge": -0.85, "hydrogen_bonds_accepted": 0}, {"atoms": "Si2–N1", "group": "NH₂", "length_ang": 1.72, "bond_order": 0.8, "charge": -1.06, "hydrogen_bonds_accepted": 0, "angle_from_the_leaving_atom": 80}, {"atoms": "Si2–N3", "group": "NH₂", "length_ang": 1.74, "bond_order": 0.74, "charge": -1.02, "hydrogen_bonds_accepted": 1, "angle_from_the_leaving_atom": 78}, {"atoms": "Si2–N4", "group": "NH₂", "length_ang": 1.725, "bond_order": 0.79, "charge": -1.06, "hydrogen_bonds_accepted": 0, "angle_from_the_leaving_atom": 80}, {"atoms": "Si2–O6", "group": "O(N)", "length_ang": 1.703, "bond_order": 0.64, "charge": -0.68, "hydrogen_bonds_accepted": 0, "angle_from_the_leaving_atom": 176}]}, {"point": "the products' complex", "molecules": "SiH₉N₄O₂⁻ + NH₃ + 2 H₂O", "free_energy_at_25_C_kJ_per_mol": {"ωB97M-V": -10.1, "PBE0-D3(BJ)": -4.2, "r²SCAN-D4": -14.3, "LC-ωPBE-D3(BJ)": -2.9, "CCSD(T)": -7.4, "ωB97M-V in C-PCM": 0.7}, "energy_without_thermal_terms_by_ωB97M-V_kJ_per_mol": -87.1, "centre": "Si2", "centre's_charge": 1.71, "centre's_neighbours": [{"atoms": "Si2–N5", "group": "NH₃, which leaves", "length_ang": 3.745, "bond_order": 0, "charge": -0.86, "hydrogen_bonds_accepted": 1}, {"atoms": "Si2–N1", "group": "NH₂", "length_ang": 1.757, "bond_order": 0.74, "charge": -1.05, "hydrogen_bonds_accepted": 0}, {"atoms": "Si2–N3", "group": "NH₂", "length_ang": 1.749, "bond_order": 0.76, "charge": -1.05, "hydrogen_bonds_accepted": 0}, {"atoms": "Si2–N4", "group": "NH₃", "length_ang": 2.202, "bond_order": 0.28, "charge": -0.78, "hydrogen_bonds_accepted": 0}, {"atoms": "Si2–O6", "group": "O(N)", "length_ang": 1.791, "bond_order": 0.52, "charge": -0.69, "hydrogen_bonds_accepted": 0}, {"atoms": "Si2–O8", "group": "O", "length_ang": 1.618, "bond_order": 0.88, "charge": -1.14, "hydrogen_bonds_accepted": 2}]}], "barrier": {"at_25_C_kJ_per_mol": {"ωB97M-V": 59.8, "PBE0-D3(BJ)": 62.8, "r²SCAN-D4": 56.8, "LC-ωPBE-D3(BJ)": 66.6, "CCSD(T)": 64.6, "ωB97M-V in C-PCM": 64.7}, "range_over_the_methods_kJ_per_mol": 9.8, "that_range_as_percent_of_ωB97M-V's_barrier": 16, "by_ωB97M-V_it_runs": "from the separate reactants to saddle 1", "its_parts_by_ωB97M-V_kJ_per_mol": {"energy_in_a_vacuum": -48.9, "the_continuum": 36.0, "zero_point_energy": 15.0, "thermal_enthalpy": -4.8, "minus_T_times_entropy": 62.5}, "the_same_rise_by_the_structures'_B3LYP-D4_kJ_per_mol": 71.2}, "rates": [{"celsius": 25, "barrier_by_ωB97M-V_kJ_per_mol": 59.8, "log10_of_the_rate_per_second_with_1_mol_per_L_of_etchant": {"ωB97M-V": 2.3, "PBE0-D3(BJ)": 1.8, "r²SCAN-D4": 2.8, "LC-ωPBE-D3(BJ)": 1.1, "CCSD(T)": 1.5, "ωB97M-V in C-PCM": 1.5}, "log10_of_the_dilute_rate_constant_from_the_separate_reactants_by_ωB97M-V_L_per_mol_s": 2.3}, {"celsius": 80, "barrier_by_ωB97M-V_kJ_per_mol": 71.1, "log10_of_the_rate_per_second_with_1_mol_per_L_of_etchant": {"ωB97M-V": 2.3, "PBE0-D3(BJ)": 1.9, "r²SCAN-D4": 2.8, "LC-ωPBE-D3(BJ)": 1.4, "CCSD(T)": 1.6, "ωB97M-V in C-PCM": 1.6}}], "net_reaction": {"about": "That bond's reaction with the neutral reagent, between separate molecules in the continuum with no explicit water, each at 1 mol/L but for water, which is pure. Against eight measured equilibria, ωB97M-V's net reactions are 28 kJ/mol (109%) too favourable for the four in which HF replaces a borate's OH, and 6 (47%) off on average for the rest.", "smiles": "NO + N[Si](N)(N)N >> N + NO[Si](N)(N)N", "free_energy_at_25_C_kJ_per_mol": {"ωB97M-V": -39.0, "PBE0-D3(BJ)": -35.1, "r²SCAN-D4": -40.8, "LC-ωPBE-D3(BJ)": -35.4, "CCSD(T)": -38.3, "ωB97M-V in C-PCM": -39.5}, "energy_without_thermal_terms_by_ωB97M-V_kJ_per_mol": -37.3}, "other_saddles_or_held_points": {"about": "These are the structures' own B3LYP-D4 energies, with no thermal terms, above the reactants' complex. None is on the paths above.", "list": [{"between": ["intermediate 1", "an adduct"], "is_a_saddle": true, "energy_kJ_per_mol": 25.1, "changing_bonds_ang": ["N–H 1.34", "O–H 1.19"]}, {"between": ["the reactants' complex", "an adduct"], "is_a_saddle": true, "energy_kJ_per_mol": 56.6, "changing_bonds_ang": ["Si–O 2.78"]}, {"between": ["the reactants' complex", "intermediate 2"], "is_a_saddle": true, "energy_kJ_per_mol": 63.6, "changing_bonds_ang": ["Si–O 2.61", "N–H 1.10", "O–H 1.55"]}]}, "starts_in_the_search": 9170, "series": ["Si–NH₂, with NH₂ or OH on the centre, in which what changes is the number of OH groups on the centre", "Si–NH₂, with NH₂ or F on the centre, in which what changes is the number of F groups on the centre", "Si–NH₂, with NH₂ or NHSiH₃ on the centre, in which what changes is the number of NHSiH₃ groups on the centre", "Si(NH₂)₃ bound to N, in which what changes is the group that leaves", "Si(NH₂)₃–NH₂ with each etchant"], "structures_ang": {"the separate cluster": ["N -1.198 -1.166 0.421", "Si 0.000 -0.001 -0.001", "N 0.064 1.573 0.702", "N -0.334 0.322 -1.661", "N 1.466 -0.730 0.536", "H -1.166 -1.616 1.333", "H -2.162 -1.032 0.125", "H -0.646 2.262 0.464", "H 0.356 1.682 1.670", "H -0.529 -0.448 -2.296", "H 0.169 1.063 -2.143", "H 2.333 -0.197 0.517", "H 1.647 -1.711 0.332"], "the reactants' complex": ["N -1.319 -2.572 1.597", "Si -0.859 -1.493 0.338", "N 0.357 -2.326 -0.582", "N -1.975 -0.972 -0.888", "N -0.437 -0.045 1.146", "O 0.613 2.331 -0.402", "N 1.978 1.986 -0.154", "O -0.432 0.993 -2.392", "O -0.335 3.629 1.598", "O 2.641 -0.564 -0.982", "H -0.146 0.777 0.603", "H -1.484 -3.555 1.390", "H 0.807 -3.141 -0.167", "H 0.179 -2.502 -1.570", "H -2.314 -1.674 -1.546", "H -2.762 -0.401 -0.582", "H 1.848 -1.125 -0.813", "H 0.091 -0.106 2.014", "H -1.936 -2.255 2.342", "H 2.133 2.058 0.859", "H -0.974 0.305 -1.940", "H 0.000 1.503 -1.630", "H 0.037 3.107 0.795", "H -0.659 2.949 2.206", "H 2.563 2.729 -0.555", "H 2.385 0.363 -0.685"], "saddle 1": ["N 0.616 -0.638 -1.585", "Si -0.153 0.759 -0.865", "N -1.597 0.280 0.012", "N -0.732 1.575 -2.303", "N 0.846 1.985 -0.165", "O 0.758 -0.459 1.183", "N 2.157 -0.704 1.003", "O -1.730 -2.192 -1.375", "O 0.361 0.983 3.257", "O -0.330 -2.822 1.137", "H 1.049 -0.440 -2.488", "H 1.312 -1.081 -0.981", "H -1.474 0.034 0.993", "H -2.366 0.945 -0.066", "H -1.257 1.014 -2.972", "H -1.223 2.459 -2.173", "H 0.799 2.926 -0.548", "H 1.019 1.998 0.835", "H 2.601 0.213 0.882", "H 2.519 -1.055 1.897", "H -1.996 -1.399 -0.844", "H -0.836 -1.865 -1.658", "H 0.513 0.412 2.410", "H -0.091 1.779 2.943", "H -0.855 -2.810 0.314", "H 0.090 -1.894 1.157"], "intermediate 1": ["N 0.979 0.916 -0.499", "Si 0.562 -0.517 0.471", "N 1.750 -1.166 1.590", "N -0.260 0.572 1.759", "N -0.993 -1.349 0.178", "O 1.209 -1.595 -0.876", "N 2.529 -1.313 -1.357", "O -2.879 0.263 -1.042", "O -0.759 1.304 -2.615", "O -2.151 2.207 0.833", "H -0.119 1.178 -1.848", "H 1.844 0.767 -1.022", "H 1.671 -1.021 2.592", "H 2.281 -2.007 1.378", "H -1.399 1.578 1.184", "H 0.418 1.176 2.231", "H -1.554 -1.495 1.017", "H -0.909 -2.246 -0.299", "H 1.050 1.796 0.009", "H 2.530 -1.632 -2.330", "H -2.786 1.026 -0.426", "H -2.195 -0.376 -0.669", "H -1.597 0.962 -2.238", "H -0.696 0.032 2.511", "H 3.161 -1.958 -0.871", "H -1.688 2.899 0.337"], "saddle 2": ["N -1.077 -1.190 -0.104", "Si 0.383 -0.185 -0.113", "N 1.788 -0.844 0.751", "N 0.451 1.386 -0.927", "N -0.262 0.674 1.475", "O 0.822 -1.065 -1.635", "N 2.112 -0.784 -2.189", "O -2.251 2.060 -1.410", "O -2.589 1.635 1.264", "O 0.250 -3.098 1.551", "H -1.323 -1.640 -0.984", "H -1.916 -0.787 0.308", "H 2.125 -0.319 1.556", "H 2.586 -1.090 0.167", "H 1.045 1.431 -1.754", "H 0.642 2.205 -0.351", "H 0.372 1.409 1.800", "H -0.313 0.008 2.251", "H 1.938 -0.457 -3.145", "H 2.563 -1.697 -2.310", "H -1.288 1.814 -1.378", "H -2.500 1.968 -0.453", "H -2.628 2.430 1.815", "H -1.481 1.208 1.376", "H -0.438 -2.622 1.020", "H 0.990 -2.450 1.420"], "intermediate 2": ["N -0.917 -1.262 -0.280", "Si 0.356 -0.260 -0.922", "N 0.206 1.502 -0.861", "N 1.876 -0.996 -1.374", "N 1.073 -0.165 0.989", "O -0.381 -0.418 -2.530", "N 0.305 0.227 -3.610", "O -1.952 2.083 0.898", "O -1.216 -1.929 3.245", "O -0.942 0.611 2.857", "H 0.369 0.185 1.682", "H -1.180 -1.222 0.700", "H 0.110 1.945 -1.773", "H 0.915 2.016 -0.340", "H 2.714 -0.838 -0.821", "H 2.117 -0.986 -2.363", "H 1.362 -1.092 1.311", "H 1.899 0.434 1.069", "H -1.736 -1.425 -0.859", "H -0.403 0.807 -4.071", "H -0.600 1.080 3.631", "H -1.258 1.911 0.209", "H -1.093 -0.920 3.111", "H -0.529 -2.337 2.700", "H 0.510 -0.515 -4.286", "H -1.606 1.563 1.688"], "saddle 3": ["N -0.831 -1.297 -0.415", "Si 0.280 -0.289 -1.258", "N 0.277 1.412 -0.894", "N 1.839 -0.939 -1.610", "N 1.400 -0.225 1.272", "O -0.513 -0.343 -2.765", "N -0.010 0.550 -3.774", "O -1.931 1.961 0.854", "O -1.294 -1.732 2.792", "O -0.914 0.803 3.007", "H 0.745 0.198 1.941", "H -0.756 -1.406 0.595", "H 0.310 1.986 -1.739", "H 0.998 1.742 -0.256", "H 1.859 -1.766 -2.205", "H 2.506 -1.048 -0.851", "H 1.593 -1.170 1.611", "H 2.280 0.290 1.344", "H -1.811 -1.188 -0.669", "H -0.852 0.898 -4.242", "H -1.230 1.155 3.851", "H -1.216 1.790 0.192", "H -1.139 -0.720 2.916", "H -0.463 -2.146 3.066", "H 0.448 -0.055 -4.463", "H -1.575 1.539 1.701"], "the products' complex": ["N 1.449 -1.881 0.565", "Si 0.379 -0.769 -0.274", "N 0.380 -0.813 -2.023", "N -0.924 -2.535 -0.451", "N -1.289 2.491 -1.059", "O 1.587 0.553 -0.325", "N 1.714 1.320 0.872", "O -0.795 -0.036 0.564", "O 1.062 3.786 -0.250", "O -1.676 -1.185 2.666", "H 1.066 -2.642 1.120", "H 2.243 -1.474 1.054", "H -0.368 -1.272 -2.533", "H -1.177 1.610 -0.532", "H -1.794 -2.284 -0.925", "H -0.523 -3.331 -0.955", "H -0.904 -1.577 3.097", "H -1.301 -0.734 1.813", "H 2.459 0.889 1.431", "H 0.841 1.164 1.395", "H -2.202 2.881 -0.815", "H 1.450 3.001 0.221", "H -1.335 2.244 -2.050", "H 0.196 3.419 -0.584", "H 0.651 0.043 -2.500", "H -1.192 -2.869 0.478"]}, "run_times": ["search by a learned potential (OrbMol-v2) plus a model of solvation (26 atoms): 635 s on 32 vCPUs (Intel Xeon).", "convergence of saddles, with the descents to their ends, by B3LYP-D4 in C-PCM water, in PySCF, 6 runs (26 atoms): 263 to 496 s each on 8 vCPUs (AMD EPYC, Intel Xeon).", "relaxation of the lowest candidates by B3LYP-D4 in C-PCM water, in PySCF, 5 runs (26 atoms): 39 to 522 s each on 8 vCPUs (AMD EPYC, Intel Xeon).", "vibrations by B3LYP-D4 in C-PCM water, in PySCF, 7 runs (26 atoms): 489 to 815 s each on 16 vCPUs (AMD EPYC, Intel Xeon).", "def2-TZVPD single points in PySCF, in four functionals in SMD water, and in ωB97M-V also in C-PCM and a vacuum, 14 runs (4 to 26 atoms): 14 to 1,008 s each on 4 vCPUs (AMD EPYC, Intel Xeon).", "search by a learned potential (OrbMol-v2) plus a model of solvation, 3 runs (13 to 14 atoms): 127 to 217 s each on 16 vCPUs (AMD EPYC).", "relaxation of the lowest candidates by B3LYP-D4 in C-PCM water, in PySCF, 5 runs (4 to 14 atoms): 19 to 211 s each on 4 vCPUs (AMD EPYC, Intel Xeon).", "vibrations by B3LYP-D4 in C-PCM water, in PySCF, 5 runs (4 to 14 atoms): 12 to 307 s each on 4 vCPUs (AMD EPYC).", "search by a learned potential (OrbMol-v2) plus a model of solvation, 2 runs (4 to 5 atoms): 14 to 72 s each on 4 vCPUs (AMD EPYC)."]}